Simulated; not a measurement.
{"formula": "Ag2NiRhF8", "space_group": "P2/m", "property": "magnetic ground state among collinear orders", "method": {"name": "r²SCAN+U (U = 2.4 eV on Ni)", "program": "dft", "known_error": "On oxides and halides with a U in our tests, it told rightly whether a magnet has a net moment or is an antiferromagnet in 158 of 184, missed measured ordered moments by 0.3 μB on average, and gave an order to 10 of 11 that really have none. Its competing phases and elements may have used one too. Put on one zero, their energies agreed within 0.13 meV per atom in nine of ten, but about one magnetic run in fifty ended in another state."}, "notes": ["The moments are spins alone, and a site's is that within a sphere whose radius is about 0.4 of its atom's shortest bond.", "A label such as F1 counts that element's sites, in the structure's order.", "The polarisation is averaged over about 0.1 eV."], "caution": "Some of these results are doubtful; see the notes after them.", "values": {"magnetic_order": "ferromagnetic", "kind_of_order_is_decided_in_this_method": false, "net_moment_μB_per_formula_unit": 1.0, "magnetisation_T": 0.07, "site_moments_μB": {"Ag": -0.23, "Ni": 1.69, "Rh": -0.14, "F1": -0.04, "F2": -0.07}, "spin_polarisation_at_fermi_level_percent": 99, "whole_band_gap_of_the_insulating_spin_eV": 2.13}, "structure": {"cell": {"a": 5.046, "b": 6.337, "c": 5.2, "beta": 93.19}, "sites": [["Ag", "2i", 0, 0.2412, 0], ["Ni", "1g", 0.5, 0, 0.5], ["Rh", "1h", 0.5, 0.5, 0.5], ["F", "2m", 0.2605, 0, 0.1993], ["F", "2n", 0.25, 0.5, 0.1967], ["F", "4o", 0.3049, 0.2586, 0.6419]], "relaxed_in": "r²SCAN+U (U = 2.4 eV on Ni)", "starting_structure": "a calculated one from the Alexandria database"}, "ground_state": {"method": "r²SCAN+U", "program": "dft", "energy_above_hull_meV_per_atom": 40}, "notes_on_the_results": {"notes": ["By their coarse meshes of k-points, the list's energies can be several meV off.", "The magnetic order is undecided, since the lowest states are too close to rank with confidence. One of them has opposed spins and no net moment, and the values are for another.", "This is the lowest state found from 23 collinear starts. The list's distances and energies, per Ni, are from rougher runs with fewer k-points, on the structure relaxed from parallel spins. With the two compared states relaxed and with the full k-points, the best other state lies 2.4 meV per Ni higher. The list leaves out further states, from −20 up.", "The electrons with a U may settle in several states, and this is the lowest that a search found in this cell.", "It is a half-metal, with its gap in the minority spin.", "The crystal comes out as a metal with its U, which suits insulators: a U favours moments, and an order of charges or orbitals that would open a gap can be missed."]}}